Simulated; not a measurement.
{"formula": "CoW(PO4)2", "space_group": "P2_1/m", "property": "refractive index and optical absorption", "method": {"name": "r²SCAN+U by independent particles, moved to HSE06's gap, without excitons, local fields, phonons or spin–orbit coupling", "program": "dft", "known_error": "We have no test on magnets, and in our tests on 54 other crystals with direct gaps over 1.2 eV, it missed the refractive index measured below the gap by 3% on average."}, "notes": ["In a magnet one shift for all transitions is crude, and those within an ion's own shell, which colour many such crystals, are missing. If p, d or f levels of W form a band edge, spin–orbit coupling mixes them, which can brighten a weak or forbidden transition, though not one that parity forbids, and can shrink the spread between polarisations.", "Spin–orbit coupling, which is left out, may change the gap and this spectrum.", "The onsets share the error of HSE06's gap. In our tests on 44 magnetic insulators of 3d metals, HSE06 missed the measured gap, mostly an edge of absorption, by 0.7 eV on average, and was usually too wide.", "The remaining notes are on the crystal's structure and ground state.", "The gap in r²SCAN+U may be too narrow, but a U on Mo or W can also open a gap in a crystal that is really a metal.", "The magnetic orders were compared without spin–orbit coupling, which is strong on W, and can change which is lowest.", "r²SCAN+U can choose the wrong magnetic order, or give one to a crystal that really has none."], "caution": "Some of these results are doubtful; see the notes after them.", "values": {"refractive_index_at_long_wavelengths": 1.87, "electronic_permittivity": 3.48, "refractive_index_at_589_nm": 1.92, "refractive_index_at_589_nm_by_polarisation": {"at 38° from c": 1.88, "at 40° from a": 1.9, "along b": 1.98}, "birefringence_at_long_wavelengths": 0.061, "birefringence_at_589_nm": 0.101, "abbe_number": null, "onset_of_direct_absorption_at_1_per_μm_eV": 2.7, "onset_above_band_gap_eV": 0.99, "onset_of_direct_absorption_at_10_per_μm_eV": 4.42, "direct_absorption_at_589_nm_per_μm": 0.14, "efficiency_of_an_ideal_solar_cell_0.5_μm_thick_by_direct_absorption_percent": 7.3}, "structure": {"cell": {"a": 4.842, "b": 5.881, "c": 9.991, "beta": 91.99}, "sites": [["Co", "2e", 0.0782, 0.25, 0.2173], ["W", "2e", 0.4293, 0.25, 0.7203], ["P", "2e", 0.6076, 0.25, 0.4113], ["P", "2e", 0.8722, 0.25, 0.9103], ["O", "2e", 0.1766, 0.25, 0.8807], ["O", "2e", 0.3004, 0.25, 0.3887], ["O", "2e", 0.692, 0.25, 0.5588], ["O", "2e", 0.8283, 0.25, 0.0576], ["O", "4f", 0.2536, 0.5434, 0.6626], ["O", "4f", 0.2855, 0.5514, 0.1668]], "relaxed_in": "r²SCAN+U (U = 2.3 eV on Co and 3 eV on W)", "starting_structure": "a calculated one from the Materials Project"}, "ground_state": {"method": "r²SCAN+U", "program": "dft", "energy_above_hull_meV_per_atom": 56, "magnetic_order": "antiferromagnetic"}, "notes_on_the_results": {"notes": ["Every transition is moved down by 0.16 eV, which makes the least direct gap 1.84 eV, as in HSE06. The band gap in HSE06 is 1.71 eV, and without phonons nothing is absorbed between the two.", "The transition across r²SCAN+U's least direct gap, at Γ, is forbidden or nearly so: its Kane energy 2|p|²/m is under 0.01 eV. No transition at that point up to 3.0 eV higher has a mean Kane energy of 1 eV.", "Direct absorption that is under 1 per μm, but can still matter in a thick piece, begins at the least direct gap of 1.84 eV.", "Some polarisation reaches 1 per μm at 2.69 eV, and at 3.35 eV all of them do, a spread of 0.66 eV. The first polarisation lies along b and the last at 39° from c, 90° apart.", "Up to 9 eV, the mean ε₂, smoothed by 0.1 eV, has 5 peaks, of which the lowest in energy and the most prominent are 0.36 at 2.8 eV, 0.89 at 4.5 eV, 2.0 at 6.2 eV and 2.6 at 8.4 eV.", "Light of 589 nm lies above the direct gap, so the index there is the real part of a complex one, which we haven't tested and which can change fast with the wavelength. The mean index rises by 0.0550 from 656 to 486 nm, for an Abbe number of 16.8, which doesn't count, since the crystal absorbs at or near those wavelengths.", "Sunlight (AM1.5G) offers 22.2 mA/cm² above the band gap of 1.71 eV, of which a film 500 nm thick on a mirror, with no reflection at its front, absorbs 5.8 by direct transitions. With only the radiative loss of a perfect absorber with that gap, a film's efficiency would be 7.3%.", "HSE06 can hold up moments and open a false gap in a compound of a 4d or 5d metal that is really a metal, as many ruthenates and molybdates are.", "The remaining notes are on the crystal's structure and ground state.", "The lowest calculated mixture of competing phases rests on the fitted energy of W, with which that metal's compounds are usually off by 0.1 eV for each of its atoms, and seldom by over 0.3. Alloys and other metal-rich compounds of W are left out in r²SCAN+U, and one of them might lower the mixture."]}, "run_times": {"this_property": ["HSE06 single point with band energies, 2 runs (24 atoms, 30 k-points, bands at 6 k-points, spin-polarised): 78 s to 1.7 min each on 16 vCPUs (AMD EPYC).", "PBEsol+U single point, 2 runs (24 atoms, 12 k-points, spin-polarised): 13 to 15 s each on 4 vCPUs (AMD EPYC).", "PBEsol+U search for the lowest filling of the orbitals (24 atoms, 12 k-points, spin-polarised, light settings): 2.4 min on 4 vCPUs (AMD EPYC).", "r²SCAN+U single point with independent-particle optics (24 atoms, 140 k-points, 174 bands, k·p interpolation between the k-points, spin-polarised): 2.2 min on 16 vCPUs (AMD EPYC).", "r²SCAN+U single point with independent-particle optics (24 atoms, 140 k-points, 1 k-point for the optics, 53 empty bands, spin-polarised): 3.9 min on 16 vCPUs (AMD EPYC).", "Together these used 2.6 vCPU-hours."]}}